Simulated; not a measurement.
{"series": "The electrons' wind on dissolved Mo in conductors for wiring", "what_changes": "the conductor, and the jump where it has several", "about": "These values are gathered from the members' own records, and the series may have further members that aren't given here. A pair of members is compared in the methods that have both. The methods disagree on it if two put it in opposite orders, each by more than any stated margin, and it's otherwise too close to tell if one is within that margin. Signs are counted likewise. A percentage is null where the mean size is within the margin. Agreement between methods doesn't show that they're right.", "quantities": [{"quantity": "the wind's coefficient K, in µΩ·cm, for a current along the jump", "methods_and_checks": ["By our own script, with one relaxation time, on Hamiltonians from plane-wave PAW DFT, for a named jump into a vacancy in the bulk. K is the current's work over the whole jump, divided by the jump's length, the charge e and the current density. It's negative where the atom is pushed along the electrons' flow, towards the anode, and K over the metal's resistivity is the wind's part of this jump's effective charge Z*. The field's direct force isn't in it. An element's measured Z* combines all the jumps that carry it through the crystal, and a solute's also has the flow of vacancies around it. This method missed its lab check. Against 14 firmly measured effective charges times resistivities, nearly all in noble or simple metals, the main method had the wrong sign in 1 (sodium, whose cold cell distorted), and erred by a factor of 1.7 on average, with a wrong sign counted as tenfold. Against 14 less certain ones it had the wrong sign in 4, and the factor was 3.3. In transition metals its sign was wrong in 3 of 4. Most measurements include the direct force, and laboratories differ severalfold. We found none for Ru, Mo, Rh, Ir, W or a compound."], "members": [{"member": "Mo's jump of 2.53 Å along [0 0.5 0.5] in Cu", "note": "The search found moments, which the wind's runs have, but the path was relaxed without them.", "r²SCAN": -629.0, "PBEsol": -989.0, "RPBE": -776.0}, {"member": "Mo's jump of 2.64 Å along [0.33 0.67 0.5] in Ru", "note": "With its copies this jump leads through the whole crystal. For a current along c, r²SCAN gives 159. For a current across c, r²SCAN gives 155. K's real sign may be the opposite, since this method often had the wrong sign against the few, uncertain measurements in transition metals.", "r²SCAN": 158.0, "PBEsol": 146.0, "RPBE": 155.0, "LAK": 175.0}, {"member": "Mo's jump of 2.69 Å along [0 0.5 0.5] in Rh", "note": "K's real sign may be the opposite, since this method often had the wrong sign against the few, uncertain measurements in transition metals.", "r²SCAN": 136.0, "PBEsol": 142.0, "RPBE": 143.0, "LAK": 128.0}, {"member": "Mo's jump of 2.70 Å along [1 1 0] in Ru", "note": "With its copies this jump leads only within layers. K's real sign may be the opposite, since this method often had the wrong sign against the few, uncertain measurements in transition metals.", "r²SCAN": 163.0, "PBEsol": 156.0, "RPBE": 165.0, "LAK": 175.0}, {"member": "Mo's jump of 2.72 Å along [0 0.5 0.5] in Ir", "note": "K's real sign may be the opposite, since this method often had the wrong sign against the few, uncertain measurements in transition metals. The search found moments, which the wind's runs have, but the path was relaxed without them.", "r²SCAN": 187.0, "PBEsol": 186.0, "RPBE": 190.0}, {"member": "Mo's jump of 2.86 Å along [0.5 0.5 0.5] in Ta", "note": "K's real sign may be the opposite, since this method often had the wrong sign against the few, uncertain measurements in transition metals.", "r²SCAN": 128.0, "PBEsol": 127.0, "RPBE": 128.0, "LAK": 96.0}, {"member": "Mo's jump of 2.74 Å along [0.5 0.5 0.5] in W", "note": "K's real sign may be the opposite, since this method often had the wrong sign against the few, uncertain measurements in transition metals.", "r²SCAN": -25.0, "PBEsol": 23.0, "RPBE": -2.0, "LAK": -63.0}, {"member": "Mo's jump of 2.83 Å along [0 0.5 0.5] in Al", "r²SCAN": -1536.0, "PBEsol": -1533.0, "RPBE": -1550.0, "LAK": -1540.0}, {"member": "Mo's jump of 2.86 Å along [0.5 0.5 0.5] in Nb", "note": "K's real sign may be the opposite, since this method often had the wrong sign against the few, uncertain measurements in transition metals.", "r²SCAN": 126.0, "PBEsol": 115.0, "RPBE": 125.0, "LAK": 141.0}, {"member": "Mo's jump of 2.58 Å along [0.5 0.5 0.5] in V"}, {"member": "Mo's jump of 2.77 Å along [0 0.5 0.5] in Pd"}, {"member": "Mo's jump of 2.79 Å along [0 0.5 0.5] in Pt"}, {"member": "Mo's jump of 2.90 Å along [0 0.5 0.5] in Ag", "note": "The band itself, on fewer k-points, had its top at 0.96 eV. The functionals differ widely here. A magnetic defect's scattering depends on how near each puts its spin-split levels to the Fermi level, so the first one's value is no surer than the others'. The search found moments, which the wind's runs have, but the path was relaxed without them.", "r²SCAN": -287.0, "PBEsol": -527.0, "RPBE": -343.0}, {"member": "Mo's jump of 2.92 Å along [0 0.5 0.5] in Au", "note": "The band itself, on fewer k-points, had its top at 1.32 eV. The functionals differ widely here. A magnetic defect's scattering depends on how near each puts its spin-split levels to the Fermi level, so the first one's value is no surer than the others'. The search found moments, which the wind's runs have, but the path was relaxed without them. Even the cell's outer half moves by 0.07 Å (rms), so the strain fills the cell. ", "r²SCAN": -269.0, "PBEsol": -455.0, "RPBE": -340.0}]}]}